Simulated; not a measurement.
{"formula": "BaAuVTe3", "space_group": "P2_1/m", "property": "band gap", "method": {"name": "HSE06, without phonons or spin–orbit coupling", "program": "dft", "known_error": "In our tests HSE06 left no gap in two magnets that are measured to have one of about 1 eV or more."}, "notes": ["The calculation keeps the crystal's symmetry, so it could miss a gap that needs orbitals or charges to order, or atoms to pair.", "The remaining notes are on the crystal's structure and ground state.", "r²SCAN+rVV10 can give a metal moments that are too large, or that the real one lacks, and can choose the wrong order."], "caution": "The crystal's structure or ground state is in some doubt; see the notes after the results.", "values": {"band_gap_eV": 0.0}, "structure": {"cell": {"a": 8.595, "b": 4.345, "c": 9.796, "beta": 104.35}, "sites": [["Ba", "2e", 0.2035, 0.25, 0.2429], ["Au", "2e", 0.0938, 0.25, 0.5547], ["V", "2e", 0.6782, 0.25, 0.1449], ["Te", "2e", 0.114, 0.25, 0.865], ["Te", "2e", 0.538, 0.25, 0.8581], ["Te", "2e", 0.719, 0.25, 0.4424]], "relaxed_in": "r²SCAN+rVV10", "starting_structure": "a calculated one from the Open Quantum Materials Database"}, "ground_state": {"method": "r²SCAN+rVV10", "program": "dft", "energy_above_hull_meV_per_atom": 93, "band_gap_eV": 0.0, "band_gap_with_spin_orbit_eV": 0.0, "magnetic_order": "ferromagnetic", "kind_of_order_is_decided_in_this_method": false}, "notes_on_the_results": {"notes": ["Neither spin has a gap at the Fermi level in HSE06.", "The remaining notes are on the crystal's structure and ground state.", "The crystal's relaxation moved far from the starting structure.", "The magnetic order is undecided, since the lowest states are too close to rank with confidence."]}, "run_times": {"this_property": ["HSE06 single point with band energies (12 atoms, 50 k-points, bands at 13 k-points, spin-polarised): 2.8 min on 16 vCPUs (AMD EPYC).", "HSE06 single point with band energies (12 atoms, 50 k-points, bands at 13 k-points, spin-polarised): 93 s on 32 vCPUs (AMD EPYC).", "PBEsol+U single point, 2 runs (12 atoms, 8 k-points, spin-polarised): 9 to 11 s each on 4 vCPUs (AMD EPYC).", "PBEsol+U search for the lowest filling of the orbitals (12 atoms, 8 k-points, spin-polarised, light settings): 34 s on 4 vCPUs (AMD EPYC).", "Together these used 99 vCPU-minutes."]}}